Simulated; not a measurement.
{"step": "SiI(CH3)2* → Si(CH3)2* + I*", "face": "Cu(111)", "about": "Part of a network of reactions for the thermal atomic layer deposition of Cu on itself. The slab was cut from the crystal at rev-vdW-DF2's lattice (a = 3.608 Å), and is 6.2 Å thick, with its lowest 50% of atoms held. In rev-vdW-DF2's tests of this slab with Cl, CO and an adatom, a finer k-mesh than the energies' moved an energy of adsorption by up to 0.02 eV (1.4%), a wider cell (where the site was the same) by 0.03 eV (2.2%), and more held layers by 0.04 eV (3.0%), where the percentages are of those energies' mean size.", "method": "Plane-wave PAW DFT in our DFT code. rev-vdW-DF2 made the structures and vibrations, from starts that learned potentials proposed, and r²SCAN+rVV10, optB88-vdW and RPBE are single points on those structures. optB88-vdW is close kin to rev-vdW-DF2, so their agreement shows little, and RPBE has no dispersion, so it binds large fragments too weakly. A star marks what is adsorbed. Each fragment is alone in its cell on a clean face, where a film that grows is crowded and rough. Energies are electronic, with no zero-point energy unless they say so. The slab is Cu64, with its lowest 32 atoms held, in a cell of 0.90 nm² by 22.5 Å, with a dipole correction. Its k-mesh is 2×2 shifted for structures and 4×4 shifted for energies, which are extrapolated from a Gaussian smearing of 0.2 eV. Each energy had a search for lower electronic states. rev-vdW-DF2's also tested for a magnet, and the other methods have spin only where it found one. Wavenumbers are with the slab held still, so by the reduced mass the stretch of a bond to one of its atoms is too low, by up to about half where that atom is much the lighter. Reactants and products are each at their lowest found, and apart, from runs that aren't among those timed here. Atoms count as bonded within 1.22 times the sum of their covalent radii plus 0.1 Å, and hollows of different stacking aren't told apart.", "search": "The learned potential PET-MAD began 18 scans and 40 guesses with the bonds half made, and refined the lowest, which it also tried at 24 other places. Another learned potential climbed from 32 copies of the lowest tops. DFT tried 2 of the lowest paths, and a lower one may exist. Moves between sites and conformers are taken to be faster than the step. One calculator jumped between all these structures, which is the likely cause of any warning on its trajectory's energy.", "known_errors": ["Against 15 barriers of small molecules on Ru, Rh, Ir and NiAl, derived from measurements (three are those of functionals that match molecular beams, one of them RPBE), the mean absolute error was 0.41 eV (46% of the mean size) in rev-vdW-DF2, 0.50 (55%) in r²SCAN+rVV10, 0.35 (39%) in optB88-vdW and 0.16 (18%) in RPBE. On average rev-vdW-DF2 put the 7 from the gas 0.56 eV (77%) too low, the 5 splittings on the surface 0.29 eV (31%) too low and the 3 recombinations 0.28 eV (22%) too high. In rev-vdW-DF2, 29 differences between them of over 0.2 eV (0.87 on average) were 58% off, and 86% had the right sign. So rev-vdW-DF2 missed our pass mark (0.2 eV and 25%, with differences under 50% off and 85% right in sign). RPBE met it. Trends between faces are barely tested. No measured case had a halogen, a precursor or a large ligand, or was on Mo or a silicide.", "A random 162 steps were searched again on PET-MAD alone, about three times as hard and from another seed. In rev-vdW-DF2 its top was over 0.1 eV lower (about 14% of a typical barrier) in 24, and that much higher in 11. Only 10 of the lower ones were converged saddles that lead to the products, and those were at most 0.5 eV lower.", "As a test of the program alone, VASP made r²SCAN+rVV10 single points on the same structures for 1099 steps of smaller fragments without spin. Its barriers differed from our DFT code's by a mean 0.004 eV (0.6% of their mean size), and by at most 0.03."], "outcome": "The top is a saddle that was converged on DFT's forces, with a negative curvature along its mode. DFT relaxations from its two sides gave the structures before and after it. Those could stop at 0.05 eV/Å, so either may be a shelf and no true minimum. The Si–I distance is already 3.43 Å in the minimum before this saddle, which is past what counts as a bond. DFT also followed that first stretch, and its top lies 0.01 eV lower in rev-vdW-DF2, though that is no converged saddle.", "top_above_the_reactants_eV": {"rev-vdW-DF2": 0.01, "r²SCAN+rVV10": -0.02, "optB88-vdW": 0.0, "RPBE": -0.01, "range": "0.03 eV, of values near zero (0.03 eV without RPBE)"}, "reaction_energy_eV": {"rev-vdW-DF2": -0.08, "r²SCAN+rVV10": -0.15, "optB88-vdW": -0.08, "RPBE": -0.15, "range": "0.07 eV, 61% of their mean size (0.07 eV without RPBE)", "signs": "agree"}, "rates": {"about": "By transition-state theory, at kT/h over the highest in free energy of the top and the two sides, with no tunnelling, diffusion or count of equivalent paths. Where two fragments meet, a constant is per site, and is to be multiplied by both coverages. The adsorbate's atoms vibrate harmonically on a rigid slab, with imaginary modes and those under 50 cm⁻¹ raised to that, which understates the entropy of what is loosely bound.", "°C": [200, 300, 400], "forward": {"rev-vdW-DF2_zero_point_change_to_the_top_eV": -0.02, "rev-vdW-DF2_prefactor_over_the_top_at_300_°C_per_s": "4.3e+12", "log10_rate_constant_per_s": {"rev-vdW-DF2": [12.7, 12.7, 12.7], "r²SCAN+rVV10": [13.0, 13.0, 12.9], "optB88-vdW": [12.8, 12.8, 12.8], "RPBE": [13.0, 12.9, 12.9], "range": [0.3, 0.3, 0.2], "range_without_RPBE": [0.3, 0.3, 0.2]}}, "backward": {"rev-vdW-DF2_zero_point_change_to_the_top_eV": 0.0, "rev-vdW-DF2_prefactor_over_the_top_at_300_°C_per_s": "1.6e+12", "log10_rate_constant_per_s": {"rev-vdW-DF2": [11.3, 11.5, 11.6], "r²SCAN+rVV10": [10.9, 11.1, 11.3], "optB88-vdW": [11.4, 11.6, 11.7], "RPBE": [10.8, 11.0, 11.2], "range": [0.6, 0.6, 0.5], "range_without_RPBE": [0.5, 0.5, 0.4]}}}, "in_rev-vdW-DF2": {"apart": {"SiI(CH3)2*": "Si to 3 Cu; I to 3 Cu", "Si(CH3)2*": "Si to 3 Cu", "I*": "I to 3 Cu"}, "along_the_path": {"before": {"eV_against_the_top_on_the_structures_mesh": -0.02, "parting_Si5–I10_Å": 3.43, "bonded": "Si to 3 Cu; I to 3 Cu"}, "top": {"eV_against_the_top_on_the_structures_mesh": 0.0, "parting_Si5–I10_Å": 3.83, "bonded": "Si to 3 Cu; I to 2 Cu"}, "after": {"eV_against_the_top_on_the_structures_mesh": -0.08, "parting_Si5–I10_Å": 4.51, "bonded": "Si to 3 Cu; I to 3 Cu"}}, "at_the_top": {"bonds_to_the_slab_Å": {"Si5–Cu(s)": [2.4, 2.41, 2.44], "I10–Cu(s)": [2.65, 2.65]}, "own_bonds_Å": {"C1–Si5": 1.9, "Si5–C6": 1.9}, "bader_charge_e": -0.05, "bader_charges_e": {"C1": -0.7, "Si5": 1.53, "C6": -0.7, "I10": -0.29}, "work_function_eV": {"clean": 5.02, "with_it": 4.41}, "d_band_centre_of_the_bonded_atoms_when_clean_eV": -2.44, "largest_move_of_a_slab_atom_Å": 0.13, "wavenumbers_cm-1": "23i 27 49 70 74 94 101 113 119 176 183 273 632 649 677 699 728 850 1206 1218 1372 1384 1386 1403 2916 2917 2989 2992 3024 3025", "structure_Å": "C1 0.00 0.00 3.14; H2 -0.49 0.84 2.63; H3 0.79 0.40 3.80; H4 -0.74 -0.52 3.77; Si5 0.80 -1.25 1.96; C6 1.48 -2.55 3.16; H7 0.64 -3.02 3.69; H8 2.12 -2.05 3.91; H9 2.07 -3.34 2.67; I10 4.10 0.67 2.33; Cu(s) 2.20 -0.42 0.13; Cu(s) 0.92 -2.62 0.00; Cu(s) -0.34 -0.44 0.01; Cu(s) 3.49 1.84 0.03; Cu(s) 4.80 -0.45 0.03"}}, "run_times": ["a search for a fragment's poses with the learned potential PET-MAD (74 atoms): 545 s on 16 vCPUs (AMD EPYC).", "a search for a step's saddles with the learned potential PET-MAD (74 atoms): 788 s on 16 vCPUs (AMD EPYC).", "rev-vdW-DF2 search for a saddle and its ends in our DFT code, with the learned potential PET-MAD choosing the steps, 2 runs (74 atoms): 581 to 906 s each on 16 vCPUs (AMD EPYC, Intel Xeon).", "rev-vdW-DF2 relaxation of a slab in our DFT code (64 atoms): 33 s on 16 vCPUs (AMD EPYC).", "rev-vdW-DF2 single point on a slab in our DFT code, with a search for lower electronic states, 3 runs (64 to 74 atoms): 61 to 393 s each on 16 vCPUs (AMD EPYC, Intel Xeon).", "r²SCAN+rVV10 single point on a slab in our DFT code, with a search for lower electronic states, 2 runs (64 to 74 atoms): 156 to 271 s each on 16 vCPUs (AMD EPYC).", "optB88-vdW single point on a slab in our DFT code, with a search for lower electronic states, 2 runs (64 to 74 atoms): 51 to 54 s each on 16 vCPUs (AMD EPYC).", "RPBE single point on a slab in our DFT code, with a search for lower electronic states, 2 runs (64 to 74 atoms): 42 to 95 s each on 16 vCPUs (AMD EPYC, Intel Xeon).", "searches for saddles and their ends with a learned potential, and not DFT (74 atoms): 17 s on one shared H100.", "rev-vdW-DF2 force constants of an adsorbate by finite differences in our DFT code, 2 runs (74 atoms): 576 to 1,929 s each on 16 vCPUs (Intel Xeon)."]}